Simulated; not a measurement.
{"formula": "Fr2Cl13", "space_group": "P-1", "property": "electric field gradients and quadrupole couplings", "method": {"name": "r²SCAN+rVV10", "program": "dft", "known_error": "In our tests on 74 crystals, 83 quadrupole couplings of various elements lay typically 10% from the measured ones, and within 25% four times in five, though small ones can be far off."}, "notes": ["The gradients are for atoms at rest. Vzz is the tensor's principal value of largest size. A coupling is the size of eQVzz/h, for the isotope's tabulated quadrupole moment Q (Stone, IAEA, INDC(NDS)-0833, 2021). A site's number counts its element's sites in the structure's order.", "We haven't compared a gradient at Fr with measurement, so the known error doesn't cover it.", "The values leave out spin–orbit coupling.", "The remaining notes are on the crystal's structure and ground state.", "Nearly all the compounds of Fr from which the hull is built are copies of like elements' compounds, so a missing competing phase is likelier than usual.", "DFT overbinds the Cl₃⁻ ion. In our test of the free ion, Cl⁻ and Cl₂ bind by 1.07 eV in CCSD(T), but by 1.50 in r²SCAN and 1.29 in HSE06. So a crystal that holds it can seem more stable than it is, by about that difference for each ion. In our tests on three salts of Br₃⁻ and I₃⁻, which are measured from the solid halogens, r²SCAN and HSE06 differed by under 0.1 eV, against 0.6 to 0.7 for those of F₃⁻."], "caution": "Some of these results are doubtful; see the notes after them.", "structure": {"cell": {"a": 6.957, "b": 7.146, "c": 10.493, "alpha": 103.92, "beta": 106.45, "gamma": 92.16}, "sites": [["Fr", "2i", 0.3089, 0.0944, 0.7733], ["Cl", "1a", 0, 0, 0], ["Cl", "2i", 0.0744, 0.2628, 0.4871], ["Cl", "2i", 0.1159, 0.7536, 0.0964], ["Cl", "2i", 0.2448, 0.7292, 0.4694], ["Cl", "2i", 0.3213, 0.6493, 0.9151], ["Cl", "2i", 0.507, 0.6022, 0.7893], ["Cl", "2i", 0.4137, 0.2323, 0.4816]], "relaxed_in": "r²SCAN+rVV10", "starting_structure": "a guess, made by putting other elements into another crystal's structure, with its cell estimated from like compounds, by learned potentials and a fit to DFT's volumes"}, "values": {"sites": {"Fr": {"Vzz_1e21_V_per_m2": -6.18, "asymmetry": 0.96}, "Cl1": {"Vzz_1e21_V_per_m2": 57.2, "asymmetry": 0.06, "Vzz_axis": "towards a neighbouring Cl", "isotope": "35Cl", "quadrupole_coupling_size_MHz": 113, "highest_NQR_line_MHz": 56.6}, "Cl2": {"Vzz_1e21_V_per_m2": 40.5, "asymmetry": 0.1, "Vzz_axis": "towards a neighbouring Cl", "isotope": "35Cl", "quadrupole_coupling_size_MHz": 80.1, "highest_NQR_line_MHz": 40.1}, "Cl3": {"Vzz_1e21_V_per_m2": 23.1, "asymmetry": 0.63, "Vzz_axis": "towards a neighbouring Cl", "isotope": "35Cl", "quadrupole_coupling_size_MHz": 45.6, "highest_NQR_line_MHz": 24.2}, "Cl4": {"Vzz_1e21_V_per_m2": 45.3, "asymmetry": 0.18, "Vzz_axis": "along a (towards a neighbouring Cl)", "isotope": "35Cl", "quadrupole_coupling_size_MHz": 89.6, "highest_NQR_line_MHz": 45.0}, "Cl5": {"Vzz_1e21_V_per_m2": 55.0, "asymmetry": 0.03, "Vzz_axis": "towards a neighbouring Cl", "isotope": "35Cl", "quadrupole_coupling_size_MHz": 109, "highest_NQR_line_MHz": 54.3}, "Cl6": {"Vzz_1e21_V_per_m2": 48.1, "asymmetry": 0.05, "Vzz_axis": "towards a neighbouring Cl", "isotope": "35Cl", "quadrupole_coupling_size_MHz": 95.0, "highest_NQR_line_MHz": 47.5}, "Cl7": {"Vzz_1e21_V_per_m2": 45.5, "asymmetry": 0.11, "Vzz_axis": "towards a neighbouring Cl", "isotope": "35Cl", "quadrupole_coupling_size_MHz": 89.9, "highest_NQR_line_MHz": 45.0}}}, "ground_state": {"method": "r²SCAN+rVV10", "program": "dft", "energy_above_hull_meV_per_atom": 86, "magnetic_order": "none"}, "notes_on_the_results": {"notes": ["By Löwdin's projections, Cl1's p orbital along the axis of Vzz holds 1.07 electrons, and the two across it 1.98 each on average; Cl5's p orbital along the axis of Vzz holds 1.08 electrons, and the two across it 1.98 each on average; Cl6's p orbital along the axis of Vzz holds 1.16 electrons, and the two across it 1.98 each on average. These counts move charge from anions to cations, so they compare only between sites with like neighbours, and to about 0.03 electron. In our tests such counts followed large changes of a gradient, but not always those of about 10%.", "At Fr, a coarser mesh of k-points may change the gradient by up to a quarter, or by 0.04 × 10²¹ V/m² where it is small.", "Where the asymmetry is near 1, Vzz's sign and axis say little.", "The remaining notes are on the crystal's structure and ground state.", "The crystal's relaxation moved far from the starting structure.", "Started from a learned potential's guess instead, DFT relaxes the crystal into another form, with space group P-1 and 30.92 Å³ per atom, which is 16 meV per atom lower, and which the energy above the hull doesn't count.", "In our runs, under 1% of the halogen-rich crystals that began from a measured structure were metals without moments. So the real crystal may distort, split its valences or take moments, and have a gap, though HSE06 seldom opened one in such a metal's own structure."]}, "run_times": {"this_property": ["r²SCAN+rVV10 single point with electric field gradients, 2 runs (15 atoms): 77 s (245 k-points) and 1.7 min (486 k-points) on 16 vCPUs (Intel Xeon).", "r²SCAN+rVV10 single point (15 atoms, 245 k-points): 38 s on 16 vCPUs (AMD EPYC).", "Together these used 58 vCPU-minutes."]}}